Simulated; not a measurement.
{"material": "amorphous Si₅₄Al₄₆ oxide", "family": "silicate glasses and oxynitrides", "design": {"base": "Si", "second": "Al", "second_percent": 46, "third": null, "third_percent": 0, "fourth": null, "fourth_percent": 0, "nitrogen": 0}, "nominal_atomic_percent": {"Al": 16.61, "O": 63.9, "Si": 19.49}, "method": "One cell of this glass, which learned potentials quenched from the melt and DFT then relaxed. One cell's values scatter about the glass's. Springs kept the hot anions from pairing. So fast a quench leaves more disorder than a real glass has, and the composition may really crystallise or unmix. VASP then calculated the cells in r²SCAN+rVV10 at one k-point, without spin. A learned potential proposes how the ions follow a strain or a field, and directions in which it slides are pinned. That can leave one cell's modulus a fifth too high. The moduli are Voigt's averages, an upper bound. Neighbours are counted within 1.32 times the cation's usual distance to its three nearest anions, and their means are over the cations. The mean bond length averages each kind of bond's median. The formation energy is from the elements' crystals and molecules, with no correction. The electrons' responses are plain r²SCAN's. The spectrum is of independent electrons on a finer mesh, with the empty bands raised by HSE06's shift. Tauc's line is fitted where α is 30,000 to 200,000 per cm, and no gap is given where it ends well below the cells' lowest transitions. The index is at 633 nm, from ε∞ in a finite field, with that spectrum's dispersion.", "check_against_measurements": {"summary": "Against measurements on dense films and bulk glasses of oxides and oxynitrides, this method's mean error, and its root-mean-square error in a change, were: density 1% low and 5% (45 cases); Young's modulus 18% low and 21% (29 cases); index 1% high and 3% (34 cases); dielectric constant κ 3% low and 37% (76 cases); Tauc gap 13% low and 23% (31 cases, and 1 with no value). Over amorphous materials of all sorts, they were 1% high and 2% for 50 bond lengths, and 1% high and 13% for 53 coordination numbers. No formation energy or thermal conductivity was compared.", "properties": {"density": {"bar": "met", "least_change_taken_as_resolved": "12%"}, "Young's modulus": {"bar": "missed, with an error in a change of 21% (23% among films), against a bar of 11% and 64% for predicting no change", "least_change_taken_as_resolved": "26%"}, "refractive index": {"bar": "missed, with an error in a change of 4.1% among films, against a bar of 3.5% and 19% for predicting no change", "least_change_taken_as_resolved": "7%"}, "dielectric constant κ": {"bar": "missed, with an error in a change of 37% (45% among films), against a bar of 15% and 90% for predicting no change", "least_change_taken_as_resolved": "57%"}, "Tauc gap": {"bar": "missed, with an error in a change of 23%, against a bar of 9% and 39% for predicting no change", "least_change_taken_as_resolved": "26%"}, "mean bond length": {"bar": "missed, with an error in a change of 2.7% among films, against a bar of 2% and 22% for predicting no change", "least_change_taken_as_resolved": "4%"}, "mean coordination number": {"bar": "missed, with an error in a change of 13% (15% among films), against a bar of 10% and 69% for predicting no change", "least_change_taken_as_resolved": "17%"}}}, "atoms_in_the_cell": {"Al": 16, "O": 62, "Si": 19}, "density_g_per_cm3": 2.599, "youngs_modulus_gpa": 87.691, "mean_coordination": 4.143, "mean_bond_length_angstrom": 1.703, "formation_energy_ev_per_atom": -3.017, "static_dielectric_constant": 5.308, "refractive_index": 1.554, "tauc_gap_ev": 6.309, "bulk_modulus_gpa": 59.863, "shear_modulus_gpa": 34.913, "electronic_dielectric_constant": 2.384, "hse06_gap_between_levels_at_gamma_ev": 5.85, "failures": [], "structure_from_the_learned_potential": {"cubic_cell_side_angstrom": 10.801, "positions_angstrom": {"Al": [[1.706, 6.621, 4.383], [5.264, 5.044, 0.598], [1.698, 3.188, 9.148], [2.536, 3.748, 1.247], [0.294, 7.593, 9.629], [7.173, 3.485, 7.47], [0.368, 10.691, 9.419], [5.722, 9.075, 1.011], [7.285, 7.209, 7.405], [1.605, 0.876, 0.628], [3.019, 0.962, 8.15], [10.24, 3.058, 2.952], [5.136, 3.926, 3.489], [5.767, 7.528, 9.658], [3.103, 9.146, 9.715], [9.396, 7.72, 3.656]], "O": [[1.346, 1.146, 8.641], [3.192, 8.723, 8.004], [8.603, 7.81, 2.177], [5.145, 8.185, 2.3], [3.979, 0.308, 4.037], [8.824, 6.033, 0.168], [9.48, 2.709, 1.441], [3.493, 3.599, 2.83], [6.789, 4.55, 10.775], [10.658, 0.686, 0.179], [10.535, 6.244, 8.731], [1.177, 8.067, 5.296], [9.34, 10.685, 8.597], [1.816, 10.149, 10.474], [9.893, 8.299, 10.708], [3.39, 0.579, 6.564], [7.05, 8.123, 0.183], [5.686, 3.944, 8.327], [10.751, 6.464, 3.849], [2.216, 0.877, 2.202], [5.674, 10.761, 0.749], [3.156, 6.912, 3.472], [5.685, 6.866, 4.423], [0.261, 9.038, 8.553], [9.928, 9.493, 3.978], [6.695, 10.523, 9.06], [1.113, 3.631, 2.585], [5.764, 8.089, 7.923], [3.392, 2.644, 8.602], [2.539, 5.476, 0.969], [8.595, 6.748, 4.862], [9.46, 4.19, 3.989], [5.648, 1.894, 9.814], [8.205, 1.239, 10.49], [5.846, 0.989, 5.71], [7.348, 3.15, 5.78], [4.138, 6.749, 6.464], [5.246, 5.441, 2.336], [6.214, 2.591, 3.522], [2.185, 2.212, 4.562], [7.159, 6.523, 9.066], [4.814, 4.515, 5.081], [8.832, 0.132, 2.0], [6.678, 5.81, 6.576], [2.066, 7.474, 10.069], [4.266, 3.693, 0.084], [0.204, 3.592, 8.353], [2.328, 4.893, 9.257], [4.657, 8.678, 10.424], [4.544, 6.225, 10.229], [10.387, 1.431, 3.662], [8.0, 0.755, 4.449], [1.898, 4.91, 4.809], [4.762, 9.305, 5.852], [10.457, 10.053, 6.331], [1.516, 10.493, 4.451], [8.607, 8.339, 7.368], [1.843, 2.579, 0.09], [10.016, 5.152, 6.391], [3.99, 0.036, 9.339], [7.819, 1.956, 7.987], [8.547, 4.514, 8.568]], "Si": [[9.663, 5.513, 4.84], [4.523, 0.093, 5.555], [0.5, 9.484, 5.078], [5.475, 0.322, 10.001], [8.619, 7.608, 0.608], [4.717, 6.925, 3.138], [4.356, 8.266, 7.025], [9.747, 9.401, 7.61], [4.767, 3.146, 9.368], [9.256, 1.246, 0.871], [9.258, 0.311, 3.559], [2.821, 6.002, 10.275], [7.872, 5.303, 9.895], [2.165, 3.661, 3.874], [10.17, 4.879, 7.985], [2.46, 0.795, 3.777], [6.882, 1.924, 4.852], [7.951, 0.769, 8.979], [5.323, 5.901, 5.684]]}}, "structure_relaxed_by_dft": {"cubic_cell_side_angstrom": 10.773, "positions_angstrom": {"Al": [[1.694, 6.594, 4.39], [5.262, 5.025, 0.606], [1.699, 3.188, 9.118], [2.526, 3.741, 1.252], [0.3, 7.59, 9.595], [7.158, 3.511, 7.437], [0.355, 10.672, 9.389], [5.699, 9.06, 1.017], [7.268, 7.184, 7.385], [1.599, 0.882, 0.619], [3.001, 0.962, 8.119], [10.212, 3.049, 2.942], [5.127, 3.895, 3.482], [5.752, 7.517, 9.637], [3.084, 9.126, 9.688], [9.372, 7.705, 3.647]], "O": [[1.331, 1.15, 8.605], [3.174, 8.696, 7.98], [8.584, 7.81, 2.17], [5.139, 8.149, 2.298], [3.991, 0.303, 4.015], [8.816, 6.031, 0.173], [9.433, 2.709, 1.441], [3.484, 3.58, 2.83], [6.785, 4.534, 10.761], [10.627, 0.701, 0.172], [10.508, 6.241, 8.708], [1.165, 8.029, 5.318], [9.311, 10.664, 8.568], [1.798, 10.122, 10.447], [9.86, 8.308, 10.656], [3.391, 0.573, 6.541], [7.027, 8.111, 0.18], [5.669, 3.955, 8.3], [10.721, 6.45, 3.833], [2.216, 0.88, 2.189], [5.653, 10.747, 0.756], [3.142, 6.89, 3.481], [5.673, 6.824, 4.431], [0.269, 9.024, 8.513], [9.916, 9.463, 3.964], [6.664, 10.498, 9.022], [1.109, 3.619, 2.586], [5.747, 8.062, 7.897], [3.379, 2.642, 8.566], [2.516, 5.469, 0.974], [8.561, 6.735, 4.85], [9.432, 4.175, 3.976], [5.627, 1.898, 9.786], [8.167, 1.23, 10.46], [5.852, 0.971, 5.708], [7.348, 3.149, 5.753], [4.12, 6.705, 6.461], [5.225, 5.415, 2.341], [6.207, 2.56, 3.501], [2.183, 2.192, 4.564], [7.146, 6.515, 9.05], [4.793, 4.47, 5.078], [8.813, 0.118, 1.989], [6.668, 5.762, 6.575], [2.062, 7.468, 10.045], [4.249, 3.689, 0.085], [0.201, 3.585, 8.342], [2.333, 4.894, 9.22], [4.637, 8.666, 10.399], [4.538, 6.213, 10.217], [10.377, 1.422, 3.641], [7.996, 0.737, 4.446], [1.884, 4.89, 4.817], [4.744, 9.259, 5.818], [10.424, 10.05, 6.304], [1.535, 10.439, 4.432], [8.59, 8.309, 7.339], [1.836, 2.584, 0.086], [9.994, 5.147, 6.373], [3.963, 0.043, 9.315], [7.789, 1.974, 7.963], [8.526, 4.513, 8.541]], "Si": [[9.63, 5.498, 4.825], [4.525, 0.082, 5.536], [0.507, 9.453, 5.072], [5.45, 0.326, 9.976], [8.597, 7.61, 0.601], [4.704, 6.894, 3.143], [4.338, 8.233, 7.003], [9.719, 9.383, 7.581], [4.748, 3.149, 9.336], [9.222, 1.244, 0.865], [9.248, 0.3, 3.546], [2.814, 5.994, 10.255], [7.861, 5.294, 9.876], [2.161, 3.644, 3.879], [10.145, 4.875, 7.964], [2.467, 0.785, 3.764], [6.879, 1.91, 4.84], [7.919, 0.776, 8.943], [5.307, 5.853, 5.687]]}}, "run_times": ["melt and quench on the learned potential PET-MAD-S 1.6, 3 runs (97 atoms): 6,291 to 6,544 s each on 4 vCPUs (AMD EPYC).", "r²SCAN+rVV10 relaxation in VASP, 6 runs (97 atoms): 187 to 283 s each on 16 vCPUs (AMD EPYC, Intel Xeon).", "r²SCAN response to a field in VASP, 4 runs (97 atoms): 554 to 899 s each on 16 vCPUs (AMD EPYC, Intel Xeon).", "r²SCAN+rVV10 force constants in VASP, 4 runs (97 atoms): 357 to 645 s each on 16 vCPUs (AMD EPYC, Intel Xeon).", "r²SCAN+rVV10 elastic constants in VASP, 6 runs (97 atoms): 476 to 868 s each on 16 vCPUs (AMD EPYC, Intel Xeon).", "HSE06 levels in VASP, 4 runs (97 atoms): 97 to 128 s each on 16 vCPUs (AMD EPYC).", "r²SCAN optical spectrum in VASP, 4 runs (97 atoms): 297 to 627 s each on 16 vCPUs (AMD EPYC, Intel Xeon).", "melt and quench on the learned potential PET-MAD-S 1.6 (with VASP's single points, to correct its pressure), 3 runs (97 atoms): 6,417 to 6,493 s each on 4 vCPUs (AMD EPYC).", "r²SCAN response to a field in VASP (again, by damped steps, as the Born charges had missed their sum rule), 2 runs (97 atoms): 1,303 to 1,658 s each on 16 vCPUs (AMD EPYC)."]}